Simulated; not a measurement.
{"formula": "KTl3U2Te6", "space_group": "C2/m", "property": "orbital make-up of the electronic states", "method": {"name": "r²SCAN+rVV10, with Löwdin's projections of the states", "program": "our DFT code", "known_error": "In our tests on 61 crystals, our DFT code and VASP agreed within 0.05 eV on a centre and 1 point on a share nine times in ten, but another choice of orbitals often changes a share by 10 to 60% of itself, and typically moves a centre by 0.1 eV, or by 0.3 for an early metal's d and 0.7 for a metal's p."}, "notes": ["Our DFT code projects the states on free atoms' orbitals, made orthogonal by Löwdin's method, and our own script averages over energy, so counts and shares are approximate.", "A shell's centre is the mean energy of the middle 80% of its filled states, over all its element's atoms, and its marks are the means around their 10% and 90% points. Its count includes its share of the bonds, so a formally empty shell has one too.", "In reality the 5f states of U are much changed by spin–orbit coupling and by correlation, which are left out, so their figures are only a rough guide.", "The shares of the highest filled and the lowest empty state are means over any states that are degenerate with them. Those within 0.3 eV can differ, since a flatter band nearby can outweigh that state.", "The rest of the states lies in shells that aren't named, such as most elements' outer s, or in no orbital, as between the atoms. Most metals' empty p shells aren't projected on, so their neighbours' counts and shares take in part of that weight.", "The d shell of U is wide enough to take in part of the neighbours' states, so its weight in the filled states can be too high.", "These states are calculated without spin–orbit coupling, which would split Te 5p and Tl 6p, and could mix or swap the make-up of the band edges.", "The remaining notes are on the crystal's structure and ground state.", "A partly filled 5f shell has several states in r²SCAN, and a calculation can end in one that is up to 0.1 eV per atom above the lowest, with another gap and another ranking of the magnetic orders.", "The ground state's moments on uranium are the spins alone, without the orbital moments that spin–orbit coupling brings. The real moments on uranium, and their order, may be quite different, or they may vanish.", "The ground state leaves out spin–orbit coupling, which may narrow or close its gap.", "r²SCAN+rVV10 can choose the wrong magnetic order, or give one to a crystal that really has none."], "caution": "The crystal's structure or ground state is in some doubt; see the notes after the results.", "values": {"filled_shells": {"K 3p": {"electrons_per_atom": 6.0, "centre_eV": -13.61, "lower_mark_eV": -13.7, "upper_mark_eV": -13.6}, "Tl 6s": {"electrons_per_atom": 1.9, "centre_eV": -4.79, "lower_mark_eV": -5.9, "upper_mark_eV": -1.0}, "Tl 6p": {"electrons_per_atom": 1.1, "centre_eV": null, "lower_mark_eV": null, "upper_mark_eV": -1.3}, "U 6d": {"electrons_per_atom": 2.4, "centre_eV": null, "lower_mark_eV": null, "upper_mark_eV": -1.0}, "U 5f": {"electrons_per_atom": 2.9, "centre_eV": -0.64, "lower_mark_eV": -1.7, "upper_mark_eV": -0.2}, "Te 5s": {"electrons_per_atom": 1.7, "centre_eV": -10.42, "lower_mark_eV": -11.2, "upper_mark_eV": -8.9}, "Te 5p": {"electrons_per_atom": 4.4, "centre_eV": -1.91, "lower_mark_eV": -3.7, "upper_mark_eV": -0.7}}, "shares_within_0.3_eV_of_the_valence_band_top_percent": {"U 5f": 50, "Te 5p": 34, "Tl 6s": 8, "U 6d": 5, "Tl 6p": 1, "Te 5s": 1, "the rest": 1}, "shares_within_0.3_eV_of_the_conduction_band_bottom_percent": {"U 5f": 71, "Te 5p": 20, "U 6d": 3, "Tl 6p": 2, "Tl 6s": 1, "Te 5s": 1, "the rest": 2}, "shares_of_the_highest_filled_state_percent": {"U 5f": 74, "Te 5p": 24, "U 6d": 1, "the rest": 1}, "shares_of_the_lowest_empty_state_percent": {"U 5f": 78, "Te 5p": 14, "Tl 6p": 3, "U 6d": 2, "the rest": 2}}, "structure": {"cell": {"a": 20.582, "b": 4.543, "c": 9.655, "beta": 105.3}, "sites": [["K", "2a", 0, 0, 0], ["Tl", "2c", 0, 0, 0.5], ["Tl", "4i", 0.3444, 0, 0.1691], ["U", "4i", 0.3298, 0, 0.6712], ["Te", "4i", 0.1738, 0, 0.5606], ["Te", "4i", 0.1773, 0, 0.1153], ["Te", "4i", 0.4761, 0, 0.7317]], "relaxed_in": "r²SCAN+rVV10", "starting_structure": "a calculated one from the Alexandria database"}, "ground_state": {"method": "r²SCAN+rVV10", "program": "our DFT code", "energy_above_hull_meV_per_atom": 39, "magnetic_order": "antiferromagnetic"}, "notes_on_the_results": {"notes": ["Part of Tl 6p lies far down, among the s bands, which pull its lower mark down to −10.5 eV, and can pull its centre too, which comes out at −3.57 eV, so neither is given as a value.", "Part of U 6d lies far down, among the s bands, which pull its lower mark down to −10.2 eV, and can pull its centre too, which comes out at −3.08 eV, so neither is given as a value.", "Energies are from the valence-band top, and states are counted down to −12 eV, or −17 for K 3p, Tl 6s, Tl 6p, U 6d, Te 5s and Te 5p. A shell may have gaps between its marks, so its centre is a mean and needn't be a level. Weight in a distant band can pull a mark far out, and the centre too.", "The highest energy at which K 3p holds most of the states is −13.55 eV, and the next band begins 2.00 eV above that.", "The remaining notes are on the crystal's structure and ground state.", "In r²SCAN+rVV10, a gap as narrow as this crystal's is often half the real one, or less."]}, "run_times": {"this_property": ["Our DFT code, r²SCAN+rVV10 single point with density of states (12 atoms, 196 k-points, 1,014-point k-mesh for the density of states, spin-polarised): 29 min on 16 vCPUs (Intel Xeon)."]}}